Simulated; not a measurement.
{"formula": "Ti3Nb2B6", "space_group": "Cmmm", "property": "electric field gradients and quadrupole couplings", "method": {"name": "r²SCAN", "program": "dft", "known_error": "In our tests on 74 crystals, 83 quadrupole couplings of various elements lay typically 10% from the measured ones, and within 25% four times in five, though small ones can be far off."}, "notes": ["The gradients are for atoms at rest. Vzz is the tensor's principal value of largest size. A coupling is the size of eQVzz/h, for the isotope's tabulated quadrupole moment Q (Stone, IAEA, INDC(NDS)-0833, 2021). A site's number counts its element's sites in the structure's order."], "caution": "Some of these results are doubtful; see the notes after them.", "values": {"sites": {"Ti1": {"Vzz_1e21_V_per_m2": 1.95, "asymmetry": 0.51, "isotope": "49Ti", "quadrupole_coupling_size_MHz": 11.7, "highest_NQR_line_MHz": 2.43}, "Ti2": {"Vzz_1e21_V_per_m2": 1.4, "asymmetry": 0.74, "isotope": "49Ti", "quadrupole_coupling_size_MHz": 8.36, "highest_NQR_line_MHz": 1.69}, "Nb": {"Vzz_1e21_V_per_m2": -4.35, "asymmetry": 0.68, "isotope": "93Nb", "quadrupole_coupling_size_MHz": 33.6, "highest_NQR_line_MHz": 5.39}, "B1": {"Vzz_1e21_V_per_m2": 0.05, "asymmetry": 0.39, "Vzz_axis": "along a", "isotope": "11B", "quadrupole_coupling_size_MHz": 0.052, "highest_NQR_line_MHz": 0.027}, "B2": {"Vzz_1e21_V_per_m2": 0.15, "asymmetry": 0.39, "Vzz_axis": "along b", "isotope": "11B", "quadrupole_coupling_size_MHz": 0.144, "highest_NQR_line_MHz": 0.074}, "B3": {"Vzz_1e21_V_per_m2": -0.22, "asymmetry": 0.67, "Vzz_axis": "along b (towards a neighbouring B)", "isotope": "11B", "quadrupole_coupling_size_MHz": 0.214, "highest_NQR_line_MHz": 0.115}}}, "structure": {"cell": {"a": 3.074, "b": 22.52, "c": 3.282}, "sites": [["Ti", "2a", 0, 0, 0], ["Ti", "4j", 0, 0.1951, 0.5], ["Nb", "4i", 0, 0.3852, 0], ["B", "4i", 0, 0.2716, 0], ["B", "4j", 0, 0.0808, 0.5], ["B", "4j", 0, 0.4611, 0.5]], "relaxed_in": "r²SCAN", "starting_structure": "a calculated one from the Open Quantum Materials Database"}, "ground_state": {"method": "r²SCAN", "program": "dft", "energy_above_hull_meV_per_atom": 10, "magnetic_order": "none"}, "notes_on_the_results": {"notes": ["By Löwdin's projections, B1's p orbital along the axis of Vzz holds 0.85 electrons, and the two across it 0.95 each on average; B2's p orbital along the axis of Vzz holds 0.91 electrons, and the two across it 0.89 each on average; B3's p orbital along the axis of Vzz holds 0.87 electrons, and the two across it 0.89 each on average. These counts move charge from anions to cations, so they compare only between sites with like neighbours, and to about 0.03 electron. In our tests an imbalance of under 0.2 electron followed the gradient poorly.", "At Ti1, Ti2 and Nb, a coarser mesh of k-points may change the gradient by up to a quarter, or by 0.04 × 10²¹ V/m² where it is small.", "The remaining notes are on the crystal's structure and ground state.", "Another structure of this formula, one from OQMD in space group Cmmm too but with its atoms arranged differently, lies 9 meV per atom below the crystal."]}, "run_times": {"this_property": ["r²SCAN single point with electric field gradients, 2 runs (11 atoms): 8 s (960 k-points) and 12 s (2,375 k-points) on 16 vCPUs (AMD EPYC).", "r²SCAN single point (11 atoms, 960 k-points): 12 s on 16 vCPUs (AMD EPYC).", "Together these used 8.5 vCPU-minutes."]}}